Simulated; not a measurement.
{"formula": "LaCeCu2O2Te2", "space_group": "P4mm", "property": "band gap", "method": {"name": "HSE06, without phonons or spin–orbit coupling", "program": "our DFT code", "known_error": "We have no test on such magnets, and in our tests on 44 magnetic insulators of 3d metals HSE06 missed the measured gap by 0.7 eV on average."}, "notes": ["Whether the gap is direct is judged in the zone of the magnetic cell, which is twice as large as the crystal's primitive cell and folds its bands.", "Spin–orbit coupling, which is left out, splits a partly filled f shell, and may change this gap markedly.", "The remaining notes are on the crystal's structure and ground state.", "r²SCAN leaves the 4f electron of trivalent Ce at the Fermi level, which can make an insulator a metal. A partly filled 4f shell has several states in r²SCAN, and a calculation can end in one that is up to 0.1 eV per atom above the lowest.", "r²SCAN can choose the wrong magnetic order, or give one to a crystal that really has none."], "caution": "The crystal's structure or ground state is in some doubt; see the notes after the results.", "values": {"band_gap_eV": 2.15, "gap_type": "direct", "least_direct_gap_eV": 2.15, "band_gap_with_spin_orbit_eV": null}, "structure": {"cell": {"a": 4.15, "c": 9.378}, "sites": [["La", "1a", 0, 0, 0], ["Ce", "1b", 0.5, 0.5, 0.2526], ["Cu", "2c", 0.5, 0, 0.6247], ["O", "2c", 0.5, 0, 0.1284], ["Te", "1a", 0, 0, 0.4506], ["Te", "1b", 0.5, 0.5, 0.8003]], "relaxed_in": "r²SCAN", "starting_structure": "a calculated one from the Open Quantum Materials Database"}, "ground_state": {"method": "r²SCAN", "program": "our DFT code", "energy_above_hull_meV_per_atom": 22, "band_gap_eV": 0.65, "band_gap_with_spin_orbit_eV": 0.62, "magnetic_order": "antiferromagnetic", "kind_of_order_is_decided_in_this_method": false}, "repeats": [{"of": "relaxation and ground state", "report": ["Where the record gives no value, any figure that this repeat has for it isn't a value either.", "VASP relaxed LaCeCu₂O₂Te₂ again in r²SCAN, from our DFT code's structure but with its own starting spins, with VASP's own PAW files and energies of the elements. Our DFT code's values are in brackets.", "It has space group P4mm, with a = 4.148 Å (4.150 Å), c = 9.393 Å (9.378 Å), and no atom shifted by more than 0.013 Å within the cell.", "Formation energy: −2.048 eV per atom (−2.042).", "Volume: 20.20 Å³ per atom (20.19).", "Gap in HSE06: 2.13 eV (2.15).", "Gap in r²SCAN: 0.17 eV (0.65).", "Net moment: 1.00 μB per formula unit (0.00).", "Largest site moment: 0.91 μB (0.90).", "Magnetism: undecided, since the lowest states are too close to rank with confidence. One has opposed spins and no net moment, and the results here are for another, which is ferromagnetic, with a net moment of 1.00 μB per formula unit (μ₀M = 0.072 T). The moments within atomic spheres, whose radii are about 0.4 of each atom's shortest bond and so grow with it, are Ce 0.91 μB.", "This is the lowest state found from seven collinear starts. On the structure relaxed from parallel spins, rougher runs with fewer k-points give the states these energies in meV per Ce, by the share of Ce–Ce pairs that are opposed: half at 4.15 Å and all at 9.40 Å, −99; parallel, 0; none at 4.15 Å and all at 9.40 Å, +0.1; all at 4.15 Å and all at 9.40 Å, +0.5. With each relaxed and with the full k-points, the best other state lies 0.9 meV per Ce higher. The gap depends on the order: in r²SCAN and on the same k-points, the other state, with opposed spins and no net moment, has a gap that is 0.21 eV wider. The list leaves out further states, from +1.8 up.", "The rougher runs and the final ones disagree by far more than their k-points explain, so they probably reached different fillings of the orbitals. So the differences from parallel spins in the list aren't couplings of the spins and aren't counted as such, and the order is in doubt."], "run_times": {"this_calculation": ["The learned potential PET-OMat, finite-difference Hessian to precondition DFT's relaxation, 3 runs: from 8 s (16 atoms) to 11 s (8 atoms) on 4 vCPUs, summing to 28 s."]}}], "notes_on_the_results": {"notes": ["HSE06 with spin–orbit coupling isn't set up here for magnets. The change that the coupling makes in r²SCAN would leave a gap of 2.13 eV, but what it does to this partly filled shell there needn't hold in HSE06.", "The remaining notes are on the crystal's structure and ground state.", "The magnetic order is undecided, since the states that were compared may fill their orbitals differently."]}, "run_times": {"this_property": ["Our DFT code, HSE06 single point with band energies (16 atoms, 45 k-points, bands at 7 k-points, spin-polarised): 18 min on 16 vCPUs (Intel Xeon)."]}}